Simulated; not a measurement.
{"formula": "LaAgSnSe3", "space_group": "P2_1/m", "property": "spin–orbit splittings at the band edges", "method": {"name": "r²SCAN with spin–orbit coupling", "program": "dft", "known_error": "In our tests on 11 semiconductors with no atom heavier than tellurium, r²SCAN's split-off energies were typically 5% under the measured ones (in Carrier and Wei, arXiv:cond-mat/0403409), while its gaps are usually too narrow, and its spin splittings have had only one test against measurement (Sakano et al., arXiv:1205.3005)."}, "notes": ["The bands, and so the gap, were made self-consistent with spin–orbit coupling, with no atom moved.", "The crystal has an inversion, which with time reversal keeps every level twofold, so no band's spins are split.", "Coordinates of k are in the reciprocal axes of the conventional cell.", "The remaining notes are on the crystal's structure and ground state.", "r²SCAN+rVV10 puts Cu's and Ag's filled d levels too high, so such a compound's gap is typically 0.6 to 1.1 eV too narrow, and can close."], "structure": {"cell": {"a": 8.651, "b": 4.12, "c": 9.221, "beta": 102.32}, "sites": [["Ag", "2e", 0.0921, 0.25, 0.0822], ["La", "2e", 0.1768, 0.25, 0.7271], ["Sn", "2e", 0.663, 0.25, 0.6589], ["Se", "2e", 0.0909, 0.25, 0.3749], ["Se", "2e", 0.5882, 0.25, 0.3481], ["Se", "2e", 0.7578, 0.25, 0.0211]], "relaxed_in": "r²SCAN+rVV10", "starting_structure": "a calculated one from the Alexandria database"}, "values": {"r²SCAN_gap_without_the_coupling_eV": 1.4, "r²SCAN_gap_with_the_coupling_eV": 1.38, "valence_top_at": "zone-boundary point k = (0.5, 0, −0.5)", "conduction_bottom_at": "near k = (0.06, 0, −0.08)", "valence_spin_splitting_meV": 0, "valence_spin_splitting_coefficient_α_eV_Å": 0, "conduction_spin_splitting_meV": 0, "conduction_spin_splitting_coefficient_α_eV_Å": 0}, "ground_state": {"method": "r²SCAN+rVV10", "program": "dft", "energy_above_hull_meV_per_atom": 82, "magnetic_order": "none"}, "notes_on_the_results": {"notes": ["Without the coupling, neither edge is a threefold level that lies clear of the other bands, so no split-off energy is given."]}, "run_times": {"this_property": ["r²SCAN single point, 2 runs (12 atoms): 10 s (36 k-points) and 21 s (120 k-points) on 4 vCPUs (AMD EPYC).", "r²SCAN single point with band energies (12 atoms, 36 k-points, bands at 86 k-points): 14 s on 16 vCPUs (AMD EPYC).", "r²SCAN single point with band energies, 2 runs (12 atoms, 36 k-points, bands at 10 k-points): 11 to 12 s each on 4 vCPUs (AMD EPYC).", "r²SCAN+SOC single point with band energies (12 atoms, 36 k-points, with a search for the band edges over many further k-points): 16 s on 16 vCPUs (AMD EPYC).", "Together these used 12 vCPU-minutes."]}}